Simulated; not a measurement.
{"step": "CC(O)CHC(CF)O* → CC(O)CHC(C)O* + F*", "face": "η₂-CuAl(001)", "about": "Part of a network of reactions for the thermal atomic layer deposition of CuAl on itself. The slab was cut from the crystal at rev-vdW-DF2's lattice (a = 12.064, b = 4.085, c = 6.914 Å), and is 11.3 Å thick, with its lowest 70% of atoms held and Al and Cu outermost. That cell is monoclinic, with β = 124.9°. In rev-vdW-DF2 it had the lowest surface energy of 43 endings of 6 low-index faces that aren't polar, each in its smallest cell, at chemical potentials midway between those of the film's equilibria with its two neighbouring solids. In rev-vdW-DF2's tests of this slab with Cl, CO and an adatom, a finer k-mesh than the energies' moved an energy of adsorption by up to 0.02 eV (1.6%), a wider cell (where the site was the same) by 0.01 eV (1.1%), and more held layers by 0.05 eV (3.6%), where the percentages are of those energies' mean size. The film is taken to be this form of the crystal, though it may grow in another, or be amorphous.", "method": "Plane-wave PAW DFT in our DFT code. rev-vdW-DF2 made the structures and vibrations, from starts that learned potentials proposed, and r²SCAN+rVV10, optB88-vdW and RPBE are single points on those structures. optB88-vdW is close kin to rev-vdW-DF2, so their agreement shows little, and RPBE has no dispersion, so it binds large fragments too weakly. A star marks what is adsorbed. Each fragment is alone in its cell on a clean face, where a film that grows is crowded and rough. Energies are electronic, with no zero-point energy unless they say so. The slab is Al60Cu55, with its lowest 80 atoms held, in a cell of 1.23 nm² by 27.5 Å, with a dipole correction. Its k-mesh is 2×2 shifted for structures and 3×3 shifted for energies, which are extrapolated from a Gaussian smearing of 0.2 eV. Each energy had a search for lower electronic states. rev-vdW-DF2's also tested for a magnet, and the other methods have spin only where it found one. Wavenumbers are with the slab held still, so by the reduced mass the stretch of a bond to one of its atoms is too low, by up to about half where that atom is much the lighter. Reactants and products are each at their lowest found, and apart, from runs that aren't among those timed here. Atoms count as bonded within 1.22 times the sum of their covalent radii plus 0.1 Å, and hollows of different stacking aren't told apart.", "search": "The learned potential PET-MAD began 18 scans and 40 guesses with the bonds half made, and refined the lowest, which it also tried at 24 other places. Another learned potential climbed from 32 copies of the lowest tops. DFT tried 4 of the lowest paths, and a lower one may exist. Moves between sites and conformers are taken to be faster than the step. One calculator jumped between all these structures, which is the likely cause of any warning on its trajectory's energy.", "known_errors": ["Against 15 barriers of small molecules on Ru, Rh, Ir and NiAl, derived from measurements (three are those of functionals that match molecular beams, one of them RPBE), the mean absolute error was 0.41 eV (46% of the mean size) in rev-vdW-DF2, 0.50 (55%) in r²SCAN+rVV10, 0.35 (39%) in optB88-vdW and 0.16 (18%) in RPBE. On average rev-vdW-DF2 put the 7 from the gas 0.56 eV (77%) too low, the 5 splittings on the surface 0.29 eV (31%) too low and the 3 recombinations 0.28 eV (22%) too high. In rev-vdW-DF2, 29 differences between them of over 0.2 eV (0.87 on average) were 58% off, and 86% had the right sign. So rev-vdW-DF2 missed our pass mark (0.2 eV and 25%, with differences under 50% off and 85% right in sign). RPBE met it. Trends between faces are barely tested. No measured case had a halogen, a precursor or a large ligand, or was on Mo or a silicide.", "A random 162 steps were searched again on PET-MAD alone, about three times as hard and from another seed. In rev-vdW-DF2 its top was over 0.1 eV lower (about 14% of a typical barrier) in 24, and that much higher in 11. Only 10 of the lower ones were converged saddles that lead to the products, and those were at most 0.5 eV lower.", "As a test of the program alone, VASP made r²SCAN+rVV10 single points on the same structures for 1099 steps of smaller fragments without spin. Its barriers differed from our DFT code's by a mean 0.004 eV (0.6% of their mean size), and by at most 0.03."], "outcome": "The top is a saddle that was converged on DFT's forces, with a negative curvature along its mode. DFT relaxations from its two sides gave the structures before and after it. Those could stop at 0.05 eV/Å, so either may be a shelf and no true minimum.", "top_above_the_reactants_eV": {"rev-vdW-DF2": 0.15, "r²SCAN+rVV10": 0.29, "optB88-vdW": 0.09, "RPBE": 0.1, "range": "0.20 eV, 127% of their mean size (0.20 eV without RPBE)"}, "reaction_energy_eV": {"rev-vdW-DF2": -2.13, "r²SCAN+rVV10": -2.06, "optB88-vdW": -2.17, "RPBE": -2.11, "range": "0.11 eV, 5% of their mean size (0.11 eV without RPBE)", "signs": "agree"}, "rates": {"about": "By transition-state theory, at kT/h over the highest in free energy of the top and the two sides, with no tunnelling, diffusion or count of equivalent paths. Where two fragments meet, a constant is per site, and is to be multiplied by both coverages. The adsorbate's atoms vibrate harmonically on a rigid slab, with imaginary modes and those under 50 cm⁻¹ raised to that, which understates the entropy of what is loosely bound.", "°C": [200, 300, 400], "forward": {"rev-vdW-DF2_zero_point_change_to_the_top_eV": -0.06, "rev-vdW-DF2_prefactor_over_the_top_at_300_°C_per_s": "1.6e+13", "log10_rate_constant_per_s": {"rev-vdW-DF2": [12.2, 12.4, 12.6], "r²SCAN+rVV10": [10.7, 11.2, 11.5], "optB88-vdW": [12.8, 12.9, 13.0], "RPBE": [12.7, 12.9, 13.0], "range": [2.1, 1.7, 1.5], "range_without_RPBE": [2.1, 1.7, 1.5]}}, "backward": {"rev-vdW-DF2_zero_point_change_to_the_top_eV": -0.04, "rev-vdW-DF2_prefactor_over_the_top_at_300_°C_per_s": "7.7e+12", "log10_rate_constant_per_s": {"rev-vdW-DF2": [-11.1, -6.8, -3.9], "r²SCAN+rVV10": [-11.8, -7.4, -4.4], "optB88-vdW": [-10.8, -6.6, -3.7], "RPBE": [-10.2, -6.2, -3.3], "range": [1.6, 1.2, 1.1], "range_without_RPBE": [1.0, 0.8, 0.7]}}}, "in_rev-vdW-DF2": {"apart": {"CC(O)CHC(CF)O*": "C to 2 Al and 2 Cu; C to 1 Al and 1 Cu; O to 1 Al (×2); C to 1 Cu; C to 1 Al; F to 1 Al", "CC(O)CHC(C)O*": "C to 2 Al and 2 Cu (×2); C to 1 Al (×3); O to 1 Al (×2)", "F*": "F to 1 Al"}, "along_the_path": {"before": {"eV_against_the_top_on_the_structures_mesh": -0.14, "parting_C8–F9_Å": 1.54, "bonded": "C to 2 Al and 2 Cu; C to 1 Al; O to 1 Al (×2); C to 2 Al; F to 1 Al"}, "top": {"eV_against_the_top_on_the_structures_mesh": 0.0, "parting_C8–F9_Å": 1.93, "bonded": "C to 2 Al and 2 Cu; C to 1 Al; O to 1 Al (×2); C to 2 Al; F to 1 Al"}, "after": {"eV_against_the_top_on_the_structures_mesh": -2.38, "parting_C8–F9_Å": 3.16, "bonded": "C to 2 Al and 2 Cu; C to 1 Al and 1 Cu; O to 1 Al (×2); C to 1 Cu; C to 1 Al; C to 2 Al and 1 Cu; F to 2 Al"}}, "at_the_top": {"bonds_to_the_slab_Å": {"C1–Al(s)": [1.92, 2.04], "C1–Cu(s)": [2.05, 2.08], "C2–Al(s)": [2.29], "O3–Al(s)": [1.86], "O7–Al(s)": [1.83], "C8–Al(s)": [2.0, 2.26], "F9–Al(s)": [1.79]}, "own_bonds_Å": {"C1–C2": 1.45, "C2–O3": 1.35, "C2–C4": 1.42, "C4–H5": 1.09, "C4–C6": 1.44, "C6–O7": 1.37, "C6–C8": 1.39}, "bader_charge_e": -4.35, "bader_charges_e": {"C1": -1.46, "C2": 0.55, "O3": -1.27, "C4": -0.05, "H5": 0.07, "C6": 0.55, "O7": -1.25, "C8": -0.74, "F9": -0.75}, "work_function_eV": {"clean": 4.09, "with_it": 4.85}, "d_band_centre_of_the_bonded_atoms_when_clean_eV": -3.45, "largest_move_of_a_slab_atom_Å": 0.96, "wavenumbers_cm-1": "260i 121 141 168 205 218 238 295 375 401 412 475 486 542 570 643 656 768 795 937 1003 1070 1159 1253 1378 1416 3071", "structure_Å": "C1 0.00 0.00 0.67; C2 -0.37 0.75 1.87; O3 0.46 1.79 2.13; C4 -1.64 0.66 2.48; H5 -1.94 1.49 3.12; C6 -2.71 -0.22 2.09; O7 -3.94 0.35 1.90; C8 -2.78 -1.51 1.56; F9 -1.12 -2.38 1.99; Al(s) -0.88 -1.68 0.36; Cu(s) 1.76 -0.77 -0.03; Cu(s) -1.48 1.14 -0.24; Al(s) 1.07 1.71 0.37; Al(s) -4.10 0.94 0.17; Al(s) -3.83 -2.63 0.29"}}, "doubts": ["Some of these results are doubtful; see the notes after them."], "notes_on_the_results": {"doubts": ["CC(O)CHC(CF)O* moves an atom of the slab by 0.76 Å, so it doesn't simply lie on the face as that was cut.", "The top moves an atom of the slab by 0.96 Å, so it doesn't simply lie on the face as that was cut."]}, "run_times": ["a search for a fragment's poses with the learned potential PET-MAD (124 atoms): 1,640 s on 16 vCPUs (Intel Xeon).", "a search for a step's saddles with the learned potential PET-MAD (124 atoms): 1,867 s on 16 vCPUs (Intel Xeon).", "rev-vdW-DF2 search for a saddle and its ends in our DFT code, with the learned potential PET-MAD choosing the steps, 2 runs (124 atoms): 1,360 to 1,433 s each on 16 vCPUs (AMD EPYC, Intel Xeon).", "rev-vdW-DF2 relaxation of a slab in our DFT code (115 atoms): 109 s on 16 vCPUs (Intel Xeon).", "rev-vdW-DF2 single point on a slab in our DFT code, with a search for lower electronic states, 3 runs (115 to 124 atoms): 61 to 878 s each on 16 vCPUs (Intel Xeon).", "r²SCAN+rVV10 single point on a slab in our DFT code, with a search for lower electronic states, 2 runs (115 to 124 atoms): 171 to 246 s each on 16 vCPUs (AMD EPYC).", "optB88-vdW single point on a slab in our DFT code, with a search for lower electronic states, 2 runs (115 to 124 atoms): 81 to 266 s each on 16 vCPUs (AMD EPYC, Intel Xeon).", "RPBE single point on a slab in our DFT code, with a search for lower electronic states, 2 runs (115 to 124 atoms): 43 to 169 s each on 16 vCPUs (AMD EPYC, Intel Xeon).", "searches for saddles and their ends with a learned potential, and not DFT (124 atoms): 32 s on one shared H100.", "rev-vdW-DF2 force constants of an adsorbate by finite differences in our DFT code, 2 runs (124 atoms): 443 to 1,925 s each on 16 vCPUs (AMD EPYC, Intel Xeon)."]}